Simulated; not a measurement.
{"formula": "Y3Mg", "space_group": "P4/mmm", "property": "Bader charges", "method": {"name": "r²SCAN, with Bader's analysis of the density", "program": "our DFT code", "known_error": "In our tests on over 100 crystals, our DFT code's and VASP's mean charges of an element differed by 0.01 e in the median, and by about 0.3 e at most, in perchlorates, where our DFT code's match a calculation with all the electrons."}, "notes": ["Sites are numbered by element in the order of the structure's list, and are given only where an element's atoms differ by 0.05 e or more.", "A range is over the atoms of one site, which the magnetic order or its distortion makes unlike.", "A Bader charge is not an oxidation state: in a salt it's usually smaller, and in an alloy it also counts how the atoms share the space.", "Our own script averages the atoms' charges, and gives any maximum of the density on a bond between two like atoms of a non-metal or metalloid to those atoms.", "Electrons between the atoms, as in an electride, count as an atom's unless the density has a maximum there.", "The remaining notes are on the crystal's structure and ground state.", "r²SCAN can give a metal moments that are too large, or that the real one lacks, and can choose the wrong order."], "caution": "The crystal's structure or ground state is in some doubt; see the notes after the results.", "values": {"mean_charges_e": {"Y": 0.36, "Mg": -1.01}, "charges_of_unlike_sites_e": {"Y1": 0.27, "Y2": {"from": 0.33, "to": 0.48}}, "mean_basin_volumes_Å3": {"Y": 30.3, "Mg": 31.6}, "electrons_outside_the_atoms_per_formula_unit": 0.07}, "structure": {"cell": {"a": 3.735, "c": 8.833}, "sites": [["Y", "1a", 0, 0, 0], ["Y", "2h", 0.5, 0.5, 0.2783], ["Mg", "1b", 0, 0, 0.5]], "relaxed_in": "r²SCAN", "starting_structure": "a calculated one from the Alexandria database"}, "ground_state": {"method": "r²SCAN", "program": "our DFT code", "energy_above_hull_meV_per_atom": 31, "magnetic_order": "ferromagnetic"}, "notes_on_the_results": {"notes": ["The density has maxima away from the nuclei, whose 0.07 electrons per formula unit belong to no atom.", "The remaining notes are on the crystal's structure and ground state.", "In its magnetic order, a distortion shifts atoms by up to 0.03 Å, which is averaged out in the structure that is given."]}, "run_times": {"this_property": ["Our DFT code, r²SCAN single point with Bader charges, 2 runs (8 atoms, 980 k-points, spin-polarised): 3.6 to 8.5 min each on 16 vCPUs (AMD EPYC)."]}}